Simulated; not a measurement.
{"formula": "Ca2Rh5AgB2", "space_group": "P4/mbm", "property": "relaxed structure and formation energy", "method": {"name": "r²SCAN", "program": "dft", "known_error": "On alloys and other crystals with few anions or none in our tests, it missed measured formation enthalpies by 0.05 eV per atom and volumes by 1.5% on average. Its competing phases and elements may have used any of our builds. Put on one zero, their energies agreed within 0.13 meV per atom in nine of ten, but about one magnetic run in fifty ended in another state."}, "notes": ["A learned potential took the relaxation's first steps, and DFT finished it. No distortion of lower symmetry was looked for, except any that an order of spins or orbitals brings, so the crystal may be unstable against one.", "The hull is built from a list of measured and predicted phases of these elements, in the same method. Most of those were relaxed by a learned potential and then loosely by DFT, which in a few left the potential's cell as it was.", "In our tests the cohesive energies of 22 transition metals missed by 0.4 eV per atom on average, and a compound carries its elements' errors in proportion.", "The states at the Fermi level are averaged over about 0.1 eV.", "A label such as Rh1 counts that element's sites, in the structure's order.", "Our list of phases has no other structure of this formula, so none was compared."], "values": {"formation_energy_eV_per_atom": -0.472, "energy_above_hull_meV_per_atom": 75, "cohesive_energy_eV_per_atom": 5.13, "band_gap_eV": 0.0, "states_at_fermi_level_per_eV_per_atom": 0.4, "unenhanced_sommerfeld_coefficient_mJ_per_K2_per_mol_of_atoms": 0.95, "density_g_per_cm3": 8.33, "volume_Å3_per_atom": 14.43, "magnetic_order": "none", "dimensions_of_bonding": 3, "is_polar": false, "nearest_neighbours_Å": {"Rh–B": 2.15, "Ca–B": 2.77, "Rh–Ag": 2.79}, "neighbours": {"Ca": "3 B (1 at 2.77 and 2 at 2.99 Å), 10 Rh (2 at 2.88, 4 at 2.94 and 4 at 2.99 Å) and 2 Ca at 3.01 Å", "Rh1": "4 B at 2.27 Å, 6 Rh (4 at 2.74 and 2 at 3.01 Å) and 4 Ca at 2.88 Å", "Rh2": "2 B at 2.15 Å (89° apart), 4 Rh (1 at 2.74, 1 at 2.78 and 2 at 3.01 Å), 2 Ag at 2.79 Å and 4 Ca (2 at 2.94 and 2 at 2.99 Å)", "Ag": "8 Rh at 2.79 Å and 2 Ag at 3.01 Å", "B": "6 Rh (4 at 2.15 and 2 at 2.27 Å) and 3 Ca (1 at 2.77 and 2 at 2.99 Å)"}, "shortest_distances_of_other_pairs_Å": {"Ca–Ag": 3.61}, "lowest_mixture_of_other_formulas": [{"formula": "CaRh3B2", "space_group": "P6/mmm", "share_of_atoms": 0.6, "formation_energy_eV_per_atom": -0.687, "structure_is_from": "the Materials Project"}, {"formula": "CaRh2", "space_group": "P6_3/mmc", "share_of_atoms": 0.3, "formation_energy_eV_per_atom": -0.448, "structure_is_by_analogy": true}, {"formula": "Ag", "share_of_atoms": 0.1}], "energy_above_that_mixture_meV_per_atom": 75}, "structure": {"cell": {"a": 9.795, "c": 3.009}, "sites": [["Ca", "4g", 0.1777, 0.6777, 0], ["Rh", "2c", 0, 0.5, 0.5], ["Rh", "8j", 0.0697, 0.2295, 0.5], ["Ag", "2a", 0, 0, 0], ["B", "4g", 0.3775, 0.8775, 0]], "relaxed_in": "r²SCAN", "before_relaxation": {"source": "a calculated one from the Alexandria database", "space_group": "P4/mbm", "cell": {"a": 9.928, "c": 3.014}, "sites": [["Ca", "4g", 0.1782, 0.6782, 0], ["Rh", "2c", 0, 0.5, 0.5], ["Rh", "8j", 0.0695, 0.2302, 0.5], ["Ag", "2a", 0, 0, 0], ["B", "4g", 0.3776, 0.8776, 0]]}}, "notes_on_the_results": {"notes": ["The formation energy is relative to fcc Ca, fcc Rh, fcc Ag and α-rhombohedral B.", "No lower state came from starting with parallel spins."]}, "run_times": {"relaxation_and_ground_state": ["The learned potential PET-MAD, first guess at the structure, which DFT may not use (20 atoms): 20 s on 4 vCPUs (AMD EPYC).", "r²SCAN single point, 4 runs (20 atoms): from 16 s (108 k-points, light settings) to 57 s (108 k-points, spin-polarised, light settings) on 4 vCPUs (Intel Xeon), summing to 2.4 min.", "r²SCAN single point (20 atoms, 324 k-points): 18 s on 16 vCPUs (Intel Xeon).", "r²SCAN relaxation, 2 runs (20 atoms): 16 s (324 k-points, 4 steps) and 26 s (126 k-points, 5 steps) on 16 vCPUs (Intel Xeon).", "r²SCAN single point with band energies (20 atoms, 144 k-points, bands at 108 k-points): 32 s on 16 vCPUs (Intel Xeon).", "Together these used 35 vCPU-minutes."]}}